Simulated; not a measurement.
{"material": "amorphous H₅₀B₂₀N₁₈C₁₂ at 1.810 g/cm³", "nominal_atomic_percent": {"B": 20.0, "C": 12.0, "H": 50.0, "N": 18.0}, "how_its_cells_were_made": "Learned potentials (NEPs) cooled 6 melts of about 156 atoms (starting temperature 3400 to 3800 K) at 8.1 to 130 K/ps, at the stated density. Of several coolings of each, the amorphous one of lowest energy was annealed by the learned potential PET-MAD. The amorphous ones were 5 from NEP89. VASP, in r²SCAN+rVV10 without spin, then relaxed each glass's atoms at 0 K. Springs hindered gas molecules from forming while it was hot. The density is an input. So fast a quench leaves far more dangling bonds than a real film has, and the composition may really crystallise or unmix.", "remarks": ["Some of these results are doubtful; see the notes after them."], "cell": "Number 2 of 5. One cell's values scatter about the glass's.", "atoms_in_the_cell": {"B": 31, "C": 19, "H": 79, "N": 28}, "structure": {"method": "A learned potential's quench, last relaxed in r²SCAN+rVV10 by our DFT code.", "cubic_cell_side_angstrom": 9.829, "positions_angstrom": {"B": [[7.22, 1.41, 1.36], [4.9, 6.84, 7.87], [4.32, 2.51, 7.07], [9.41, 5.12, 0.82], [8.6, 9.3, 0.14], [1.49, 6.18, 7.3], [5.67, 2.99, 0.21], [6.18, 0.88, 6.53], [5.73, 2.79, 5.06], [6.31, 3.21, 2.68], [5.01, 4.72, 6.51], [8.76, 1.31, 9.26], [2.44, 6.73, 5.16], [0.51, 3.11, 0.01], [4.72, 9.2, 8.51], [3.18, 9.07, 4.91], [3.98, 6.62, 0.6], [1.83, 2.1, 7.61], [6.03, 5.22, 4.11], [5.58, 9.59, 4.26], [6.66, 9.58, 9.15], [4.09, 9.32, 0.43], [0.52, 9.71, 8.0], [2.61, 7.87, 8.72], [2.04, 5.44, 9.59], [8.01, 9.02, 2.49], [1.43, 8.55, 6.52], [4.77, 7.14, 5.38], [3.57, 4.18, 1.41], [6.21, 8.02, 3.85], [4.12, 4.47, 8.86]], "C": [[8.08, 5.65, 8.51], [2.05, 2.28, 3.67], [7.56, 0.68, 2.7], [8.04, 5.53, 0.19], [5.9, 4.31, 5.35], [6.21, 0.89, 3.37], [2.54, 5.35, 4.44], [7.61, 1.5, 6.67], [0.31, 8.0, 1.46], [0.86, 7.73, 2.84], [9.02, 9.15, 5.62], [1.2, 1.17, 3.11], [8.99, 2.77, 9.03], [1.72, 2.36, 9.14], [8.4, 6.18, 5.52], [9.19, 3.29, 4.9], [3.59, 0.6, 1.37], [1.23, 4.71, 6.91], [9.52, 4.85, 2.32]], "H": [[0.32, 0.98, 3.71], [3.9, 0.22, 9.0], [2.71, 2.64, 9.5], [3.67, 0.26, 2.41], [3.77, 8.3, 6.94], [9.44, 7.86, 7.12], [1.92, 7.48, 2.81], [6.05, 2.59, 8.98], [7.96, 1.74, 5.68], [2.53, 8.09, 1.04], [2.55, 0.8, 1.17], [9.02, 3.9, 2.46], [8.11, 8.41, 8.05], [8.86, 3.55, 5.9], [2.64, 3.43, 1.5], [8.51, 5.4, 6.26], [3.53, 5.98, 6.69], [0.75, 0.9, 7.37], [0.79, 8.61, 3.46], [2.78, 4.55, 8.9], [1.63, 3.24, 3.4], [4.8, 6.64, 3.39], [0.86, 1.41, 2.1], [0.44, 2.86, 1.18], [2.95, 4.53, 5.03], [4.11, 1.55, 1.27], [2.12, 2.27, 4.76], [0.31, 4.94, 8.82], [2.53, 9.77, 7.94], [5.69, 7.99, 0.4], [0.35, 6.92, 3.35], [0.52, 4.13, 7.46], [8.08, 3.29, 9.28], [9.37, 6.64, 5.36], [5.49, 0.76, 2.54], [9.81, 2.41, 4.98], [1.0, 8.65, 0.91], [7.94, 9.1, 5.74], [8.32, 3.09, 4.28], [1.56, 5.0, 4.14], [2.36, 5.92, 1.8], [1.76, 0.25, 3.07], [4.84, 6.77, 1.46], [0.93, 4.63, 5.88], [7.7, 6.44, 0.72], [7.33, 4.75, 0.48], [5.5, 7.95, 5.9], [8.4, 0.95, 7.16], [7.84, 7.02, 3.01], [9.31, 8.49, 4.82], [6.24, 9.81, 5.54], [4.11, 4.3, 2.47], [0.27, 7.07, 0.86], [4.01, 1.1, 4.53], [9.76, 4.09, 4.48], [8.35, 1.16, 3.28], [9.28, 0.33, 5.35], [7.66, 6.91, 5.84], [6.37, 5.2, 2.05], [3.06, 2.28, 3.26], [7.48, 2.44, 7.21], [3.16, 5.4, 3.55], [2.17, 4.17, 7.01], [6.18, 8.92, 7.31], [9.0, 5.55, 2.96], [6.05, 7.17, 7.77], [0.72, 4.71, 2.65], [5.59, 5.71, 9.46], [8.88, 6.32, 8.2], [8.08, 5.71, 4.6], [1.11, 2.41, 6.72], [1.64, 1.35, 9.53], [6.9, 4.21, 5.81], [1.62, 0.57, 5.45], [3.21, 1.06, 6.4], [9.21, 2.92, 7.97], [7.4, 7.53, 9.23], [7.16, 5.99, 8.04], [8.29, 4.68, 8.07]], "N": [[6.1, 2.3, 3.77], [7.54, 0.71, 0.12], [9.59, 0.19, 9.18], [3.99, 8.05, 7.91], [1.58, 7.11, 6.23], [5.89, 9.79, 7.78], [7.47, 7.93, 3.25], [5.29, 1.98, 6.14], [2.91, 5.62, 1.0], [4.51, 3.76, 0.27], [5.53, 6.64, 4.11], [0.68, 4.77, 9.74], [3.26, 8.03, 0.34], [5.5, 8.93, 0.07], [1.87, 9.0, 8.04], [8.9, 8.72, 1.43], [6.48, 2.62, 1.37], [7.71, 8.45, 8.97], [4.53, 6.11, 6.56], [4.67, 5.97, 9.12], [4.47, 3.9, 7.53], [6.41, 4.64, 2.89], [4.18, 0.11, 4.47], [3.17, 1.67, 7.2], [1.92, 9.44, 5.46], [1.9, 6.57, 8.62], [9.74, 8.78, 6.83], [3.48, 7.68, 4.89]]}}, "density": {"method": "It's an input.", "g_per_cm3": 1.81}, "pressure": {"method": "The static pressure at that density, in r²SCAN+rVV10 by our DFT code.", "known_error": "It was within 1.5 GPa of VASP's in 19 films. It depends on the quench, and isn't a prediction of a deposited film's stress.", "caution": "Some of these results are doubtful; see the notes after them.", "gpa": 11.7, "notes_on_the_results": {"caution": ["At this density the quenched network is strongly compressed, so the values below aren't those of a film that is free of stress."]}}, "thermal_conductivity": {"method": "Calculated by the harmonic theory of Allen and Feldman, in r²SCAN+rVV10 without spin, by our plane-wave PAW DFT code. That relaxed the cell's atoms again at its volume, to 0.003 eV/Å, and found its force constants by perturbation theory, at 500 eV and the k-point (¼, ¼, ¼). They were interpolated to 4×4×4 wavevectors, with the long-ranged forces of the Born charges. A mode's diffusivity sums its couplings to the others by the heat flux, and we gave that sum's delta function a Gaussian's standard deviation of 2.2 meV, which is four spacings of the lower half of the modes. The modes have Bose–Einstein statistics, and the structure is frozen at every temperature. Anharmonicity, the long free paths of sound waves, any electrons' heat and a film's interfaces are left out.", "known_error": "It failed its check, and can read far too low. For 17 films of silicon nitride, silicon and carbon at room temperature, it gave a median 0.7 of the measured value, and 0.4 to 1.0 for eight in ten. It told them apart no better than one constant does. Hydrogenated silicon came out at a third of the measured value, and a bulk diamond-like carbon at under a tenth. Three carbon films read 0.8 to 1.5 at room temperature, and 0.4 to 0.9 at 100 K.", "at_300_k_w_per_m_k": 1.01, "along_x_y_and_z_at_300_k_w_per_m_k": [0.897, 1.22, 0.92], "by_temperature_w_per_m_k": {"100 K": 0.402, "150 K": 0.609, "200 K": 0.774, "250 K": 0.905, "300 K": 1.01, "400 K": 1.18, "500 K": 1.29, "600 K": 1.37}}, "dielectric_response": {"method": "Perturbation theory in r²SCAN+rVV10 by our DFT code, on a shifted 2×2×2 mesh, with the ions' part from the harmonic modes at Γ. One soft mode can dominate that part in a cell.", "known_error": "These weren't checked against measurements, and defect levels in a quenched cell's gap can inflate them. In 16 cells the electronic constant was a median 7% above that of a method in VASP, and the static one 11%.", "electronic_dielectric_constant": 3.56, "static_dielectric_constant": 4.95, "mean_born_charges_e": {"B": 1.67, "C": -0.38, "H": 0.04, "N": -1.7}}, "notes_on_the_results": {"remarks": ["1 of the 6 melts ended with crystallites or stacked layers, and is left out.", "The cells together hold free molecules, which a real film might lose: 6 C2H6, 3 CH4."]}, "run_times": ["r²SCAN+rVV10 relaxation, perturbation theory with a field and Allen–Feldman sums in our DFT code (157 atoms): 743 s on 16 vCPUs (AMD EPYC)."]}